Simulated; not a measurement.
{"material": "amorphous Si₉₄La₆ oxynitride with 48% N", "family": "silicate glasses and oxynitrides", "design": {"base": "Si", "second": "La", "second_percent": 6, "third": null, "third_percent": 0, "fourth": null, "fourth_percent": 0, "nitrogen": 48}, "nominal_atomic_percent": {"La": 2.32, "N": 29.46, "O": 31.91, "Si": 36.31}, "method": "One cell of this glass, which learned potentials quenched from the melt and DFT then relaxed. One cell's values scatter about the glass's. Springs kept the hot anions from pairing. So fast a quench leaves more disorder than a real glass has, and the composition may really crystallise or unmix. VASP then calculated the cells in r²SCAN+rVV10 at one k-point, without spin. A cell counts as relaxed if no force is over 0.15 eV/Å. A learned potential proposes how the ions follow a strain or a field, and directions in which it slides are pinned. That can leave one cell's modulus a fifth too high. The moduli are Voigt's averages, an upper bound. Neighbours are counted within 1.32 times the cation's usual distance to its three nearest anions, and their means are over the cations. The mean bond length averages each kind of bond's median. The formation energy is from the elements' crystals and molecules, whose runs had their own cutoff and k-meshes, with no correction. ε∞ and the Born charges are plain r²SCAN's. The spectrum is VASP's r²SCAN+U, with a U of 3 eV on La's 4f shell, in Dudarev's form. It is of independent electrons on a 2×2×2 mesh, with the empty bands raised by HSE06's shift from r²SCAN+U's levels. Tauc's line is fitted where α is 30,000 to 200,000 per cm, and no gap is given where it ends well below the cells' lowest transitions. The index is at 633 nm, from ε∞ in a finite field, with that spectrum's dispersion.", "check_against_measurements": {"summary": "Against measurements on dense films and bulk glasses of oxides and oxynitrides, this method's mean error, and its root-mean-square error in a change, were: density 1% low and 5% (45 cases); Young's modulus 18% low and 21% (29 cases); index 1% high and 3% (34 cases); dielectric constant κ 3% low and 37% (76 cases); Tauc gap 13% low and 23% (31 cases, and 1 with no value). Over amorphous materials of all sorts, they were 1% high and 2% for 50 bond lengths, and 1% high and 13% for 53 coordination numbers. No formation energy or thermal conductivity was compared. Those cases had no U on La, so the Tauc gap and the index with it haven't been compared with measurements.", "properties": {"density": {"bar": "met", "least_change_taken_as_resolved": "12%"}, "Young's modulus": {"bar": "missed, with an error in a change of 21% (23% among films), against a bar of 11% and 64% for predicting no change", "least_change_taken_as_resolved": "26%"}, "refractive index": {"bar": "missed, with an error in a change of 4.1% among films, against a bar of 3.5% and 19% for predicting no change", "least_change_taken_as_resolved": "7%"}, "dielectric constant κ": {"bar": "missed, with an error in a change of 37% (45% among films), against a bar of 15% and 90% for predicting no change", "least_change_taken_as_resolved": "57%"}, "Tauc gap": {"bar": "missed, with an error in a change of 23%, against a bar of 9% and 39% for predicting no change", "least_change_taken_as_resolved": "26%"}, "mean bond length": {"bar": "missed, with an error in a change of 2.7% among films, against a bar of 2% and 22% for predicting no change", "least_change_taken_as_resolved": "4%"}, "mean coordination number": {"bar": "missed, with an error in a change of 13% (15% among films), against a bar of 10% and 69% for predicting no change", "least_change_taken_as_resolved": "17%"}}}, "atoms_in_the_cell": {"La": 2, "N": 30, "O": 32, "Si": 37}, "density_g_per_cm3": 3.012, "youngs_modulus_gpa": 151.905, "mean_coordination": 4.128, "mean_bond_length_angstrom": 1.765, "formation_energy_ev_per_atom": -1.971, "static_dielectric_constant": 7.899, "refractive_index": 1.806, "tauc_gap_ev": 4.526, "bulk_modulus_gpa": 102.139, "shear_modulus_gpa": 60.659, "electronic_dielectric_constant": 3.19, "hse06_gap_between_levels_at_gamma_ev": 4.098, "failures": [], "structure_from_the_learned_potential": {"cubic_cell_side_angstrom": 10.736, "positions_angstrom": {"La": [[1.724, 4.609, 3.858], [0.823, 7.35, 9.074]], "N": [[10.53, 0.883, 1.582], [9.439, 6.812, 5.313], [5.773, 8.902, 3.084], [0.985, 9.223, 0.874], [9.833, 4.883, 7.148], [3.585, 2.956, 3.523], [7.335, 6.375, 7.24], [7.407, 9.276, 7.883], [4.238, 0.206, 4.092], [5.533, 6.917, 1.259], [6.074, 10.513, 5.79], [1.045, 6.553, 2.057], [10.089, 2.681, 6.123], [7.789, 4.645, 5.195], [7.111, 5.036, 0.936], [7.354, 3.46, 7.273], [8.199, 9.092, 4.46], [7.439, 6.702, 3.299], [1.884, 4.166, 6.313], [7.111, 0.419, 3.256], [2.978, 4.806, 1.036], [9.675, 7.076, 0.478], [9.207, 9.685, 10.115], [7.388, 0.889, 8.457], [0.147, 0.572, 4.611], [4.579, 10.708, 7.591], [1.709, 2.634, 10.695], [7.246, 7.461, 9.881], [4.893, 4.633, 7.04], [2.76, 6.584, 7.331]], "O": [[7.772, 2.467, 1.342], [4.107, 8.605, 5.853], [9.774, 4.375, 0.86], [0.517, 2.912, 8.429], [1.131, 5.271, 9.79], [2.798, 7.538, 0.116], [2.381, 0.98, 2.058], [9.692, 7.556, 7.92], [9.878, 0.116, 7.495], [5.438, 5.467, 9.578], [6.454, 2.906, 3.549], [5.646, 2.854, 9.189], [8.218, 3.268, 9.759], [2.342, 1.114, 8.306], [9.72, 5.365, 3.108], [2.487, 10.501, 5.781], [9.036, 2.248, 3.521], [3.432, 7.019, 2.687], [7.915, 8.8, 1.545], [5.157, 7.796, 8.106], [3.807, 9.288, 1.598], [0.208, 8.98, 5.601], [2.658, 8.989, 8.091], [0.75, 2.75, 2.799], [5.288, 5.136, 3.268], [4.945, 1.02, 1.923], [8.375, 0.853, 5.618], [1.688, 9.156, 3.48], [0.431, 0.518, 9.837], [10.104, 8.275, 3.139], [3.259, 4.155, 8.901], [3.171, 10.271, 10.133]], "Si": [[7.429, 8.412, 3.054], [6.623, 4.91, 6.622], [6.793, 7.726, 8.225], [1.289, 9.989, 4.853], [0.403, 3.747, 7.045], [5.517, 10.607, 2.99], [8.503, 8.205, 0.122], [2.636, 6.385, 1.353], [0.784, 8.302, 2.383], [7.591, 1.966, 2.85], [4.273, 10.283, 5.74], [1.224, 1.9, 1.407], [2.679, 9.181, 0.458], [7.202, 2.551, 8.701], [3.215, 10.497, 8.509], [8.581, 5.833, 4.222], [8.76, 3.746, 6.351], [4.645, 8.026, 2.188], [10.139, 5.88, 1.511], [6.407, 5.85, 2.273], [8.268, 3.808, 0.546], [9.709, 8.367, 4.744], [1.247, 1.78, 9.272], [7.436, 10.553, 4.847], [10.41, 1.468, 3.228], [3.107, 4.998, 7.152], [10.518, 10.407, 0.315], [3.667, 1.322, 2.964], [5.059, 3.589, 3.416], [8.616, 10.343, 8.536], [6.285, 10.587, 7.488], [9.905, 0.985, 6.066], [3.731, 7.939, 7.29], [4.918, 4.207, 8.741], [9.105, 6.431, 6.967], [6.344, 6.251, 10.647], [2.223, 4.271, 10.385]]}}, "structure_relaxed_by_dft": {"cubic_cell_side_angstrom": 10.743, "positions_angstrom": {"La": [[1.711, 4.622, 3.871], [0.832, 7.348, 9.071]], "N": [[10.537, 0.881, 1.579], [9.438, 6.821, 5.323], [5.782, 8.918, 3.072], [0.983, 9.23, 0.872], [9.84, 4.896, 7.149], [3.585, 2.958, 3.53], [7.339, 6.381, 7.249], [7.402, 9.283, 7.894], [4.241, 0.206, 4.095], [5.544, 6.919, 1.268], [6.075, 10.524, 5.799], [1.045, 6.548, 2.057], [10.098, 2.678, 6.141], [7.795, 4.657, 5.213], [7.122, 5.033, 0.949], [7.359, 3.452, 7.277], [8.207, 9.109, 4.453], [7.444, 6.711, 3.306], [1.89, 4.173, 6.317], [7.106, 0.431, 3.265], [2.998, 4.809, 1.041], [9.695, 7.089, 0.483], [9.215, 9.685, 10.115], [7.396, 0.887, 8.466], [0.153, 0.575, 4.609], [4.581, 10.71, 7.597], [1.718, 2.632, 10.701], [7.251, 7.46, 9.893], [4.899, 4.637, 7.052], [2.76, 6.586, 7.35]], "O": [[7.803, 2.45, 1.332], [4.116, 8.598, 5.854], [9.786, 4.374, 0.863], [0.526, 2.927, 8.437], [1.151, 5.278, 9.804], [2.798, 7.544, 0.115], [2.377, 0.974, 2.071], [9.689, 7.574, 7.937], [9.879, 0.114, 7.497], [5.451, 5.458, 9.593], [6.479, 2.949, 3.508], [5.648, 2.846, 9.195], [8.221, 3.284, 9.761], [2.332, 1.111, 8.301], [9.725, 5.372, 3.113], [2.49, 10.498, 5.778], [9.045, 2.251, 3.526], [3.426, 7.036, 2.681], [7.932, 8.812, 1.542], [5.156, 7.8, 8.122], [3.821, 9.298, 1.581], [0.206, 8.987, 5.601], [2.661, 8.995, 8.095], [0.75, 2.757, 2.792], [5.284, 5.15, 3.286], [4.941, 1.027, 1.92], [8.381, 0.849, 5.622], [1.682, 9.153, 3.478], [0.421, 0.53, 9.843], [10.107, 8.267, 3.145], [3.263, 4.152, 8.913], [3.154, 10.286, 10.136]], "Si": [[7.439, 8.421, 3.048], [6.63, 4.911, 6.636], [6.794, 7.724, 8.235], [1.288, 9.994, 4.849], [0.4, 3.76, 7.051], [5.518, 10.619, 2.984], [8.515, 8.206, 0.118], [2.634, 6.385, 1.348], [0.774, 8.296, 2.379], [7.6, 1.968, 2.846], [4.276, 10.282, 5.737], [1.23, 1.897, 1.402], [2.676, 9.195, 0.458], [7.206, 2.551, 8.71], [3.211, 10.506, 8.512], [8.584, 5.84, 4.231], [8.769, 3.744, 6.36], [4.649, 8.036, 2.188], [10.148, 5.884, 1.511], [6.41, 5.851, 2.287], [8.278, 3.806, 0.548], [9.708, 8.373, 4.748], [1.248, 1.787, 9.277], [7.435, 10.561, 4.851], [10.416, 1.469, 3.223], [3.114, 4.997, 7.164], [10.523, 10.412, 0.309], [3.667, 1.327, 2.974], [5.061, 3.594, 3.411], [8.621, 10.343, 8.542], [6.289, 10.596, 7.495], [9.913, 0.982, 6.065], [3.735, 7.938, 7.297], [4.923, 4.203, 8.75], [9.107, 6.445, 6.98], [6.351, 6.251, 10.664], [2.236, 4.27, 10.403]]}}, "run_times": ["melt and quench on the learned potential PET-MAD-S 1.6 (with VASP's single points, to correct its pressure), 6 runs (96 to 101 atoms): 4,641 to 5,703 s each on 4 vCPUs (AMD EPYC, Intel Xeon).", "r²SCAN+rVV10 relaxation in VASP, 6 runs (96 to 101 atoms): 159 to 452 s each on 16 vCPUs (AMD EPYC, Intel Xeon).", "r²SCAN response to a field in VASP, 4 runs (96 to 101 atoms): 710 to 1,481 s each on 16 vCPUs (AMD EPYC, Intel Xeon).", "r²SCAN+rVV10 force constants in VASP, 4 runs (96 to 101 atoms): 312 to 474 s each on 16 vCPUs (AMD EPYC, Intel Xeon).", "r²SCAN+rVV10 elastic constants in VASP, 6 runs (96 to 101 atoms): 694 to 1,317 s each on 16 vCPUs (AMD EPYC, Intel Xeon).", "HSE06 levels in VASP, 4 runs (96 to 101 atoms): 138 to 175 s each on 16 vCPUs (AMD EPYC, Intel Xeon).", "r²SCAN+U levels in VASP, 4 runs (96 to 101 atoms): 116 to 146 s each on 4 vCPUs (AMD EPYC, Intel Xeon).", "r²SCAN+U optical spectrum in VASP, 4 runs (96 to 101 atoms): 332 to 630 s each on 16 vCPUs (AMD EPYC, Intel Xeon)."]}